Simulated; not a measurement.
{"material": "amorphous SiO₂/largely crystalline HfO₂ with an oxide layer of 75% Mg and 25% Li", "family": "dipole layers between amorphous silica and largely crystalline hafnia", "design": {"dopant": "Mg", "codopant": "Li", "share": 25}, "added_cations_1e14_per_cm2": {"Li": 1.81, "Mg": 5.44}, "method": "Learned potentials made this structure. NEP89 quenched the two films, and PET-MAD relaxed them, and then, with every mass set to 25 u, melted the middle of the stack at 5000 K, held it at 3200 K for 4.5 ps, cooled it to 1400 K in 9 ps and then to 100 K, and relaxed it. r²SCAN at 500 eV (PAW, Γ point, dipole correction) then relaxed it for up to 12 steps, towards 0.12 eV/Å. Atoms tagged 0 stayed where the potentials put them, and those tagged 2 moved as one body. The undoped stacks' and crystalline oxides' values were calculated beforehand in the DFT code, with the same PAW files. A threshold shift is the vacuum step of a blank, which is the same stack with a layer of HfO₂, less this stack's.", "check_against_measurements": "This method missed its check: for six elements, differences between mean shifts were 0.32 V off, where 0.25 was allowed and predicting no change gives 0.44. That supports a large change's direction, and not its size. The other quantities are unchecked. No measured shift was compared for Li.", "limits": "There is no silicon channel, gate metal or fixed charge, and the layer was put at the interface by hand. The potentials have no explicit long-range electrostatics. PET-MAD's energies favour large dipoles more than r²SCAN's do, so it probably exaggerates differences between layers. The slab's free faces can set its gap. The melt's height is fixed by an assumed volume for each oxide, which the added thickness mostly repeats.", "note": "This is one small glass. Its step scatters from glass to glass by 0.6 to 1.2 V, depending on the layer, so only the mean of many is a prediction. A state's shares are as the DFT code divides it among the atoms, and another division would give other shares.", "zero_of_the_shifts": "The blank only adds HfO₂ to HfO₂, which should shift nothing, yet its vacuum step lies 0.26 ± 0.05 V from that of the stack with no layer, for an unknown cause. So the zero of these shifts is unsure by about that much, and those from the blank were mostly more negative than the measured ones.", "threshold_shift_of_all_cells_V": {"mean": -0.521, "standard_error": 0.086, "cells": 126, "mean_from_the_stack_with_no_layer": -0.262}, "r2SCAN": {"vacuum_step_hafnia_less_silica_eV": -2.41, "slab_gap_eV": 3.375, "highest_filled_state_shares": {"Si": 0.0, "O": 0.93, "Hf": 0.04, "Li": 0.01, "Mg": 0.01}, "lowest_empty_state_shares": {"Si": 0.0, "O": 0.43, "Hf": 0.57, "Li": 0.0, "Mg": 0.0}, "threshold_shift_V": 0.388, "largest_force_left_eV_per_angstrom": 0.065, "dopants": {"Li": {"effective_coordination_number": 2.53, "oxygen_bond_angstrom": 1.974, "share_of_its_oxygens_on_Si": 0.83, "share_of_its_oxygens_on_Hf": 0.67}, "Mg": {"effective_coordination_number": 4.14, "oxygen_bond_angstrom": 2.023, "share_of_its_oxygens_on_Si": 0.64, "share_of_its_oxygens_on_Hf": 0.48}}, "Si_O_Si_bridges": 41, "oxygens_on_one_Si": 14, "O_O_bonds": 0}, "structure_from_the_learned_potentials": {"cell_angstrom": [10.5, 10.5, 28.0], "elements": "Si O Si O Si O Si Si O O O Si O Si O O O Si O O O O Si O Si O O O O Si O O O O O O Si Si Si Si Si O O O O O Si O O O O O O O O O Si O O O Si Si O O O Si O Si O O Si Si O O Hf Hf O O Hf O Hf O O O O Hf Hf O Hf O Hf O O Hf O O O O O Hf O Hf O O O O Hf O O O O Hf O O Hf O O Hf Hf O O Hf O Hf Hf O Hf O O O Hf O O O Hf O O O O O O Hf Hf O Li O O Mg Mg O Mg Mg O O Mg O O Li Mg", "tags": "010100001111110111111101100110010010111010000111100000100001010011010010121221122121122112221112211121211111221211112211122212121221221222121222111111111111111", "positions_angstrom": [[3.743, 9.258, 7.303], [4.535, 10.47, 13.539], [0.996, 9.025, 6.462], [4.054, 1.252, 10.794], [5.669, 6.847, 7.469], [3.729, 0.395, 7.517], [1.188, 6.043, 6.142], [9.689, 3.949, 5.911], [3.106, 9.056, 15.315], [4.738, 6.771, 14.17], [10.464, 5.147, 14.055], [8.76, 0.96, 9.344], [1.441, 7.395, 10.074], [1.535, 4.334, 10.94], [6.398, 7.084, 8.894], [6.926, 8.764, 15.169], [8.15, 9.362, 12.738], [5.97, 4.753, 11.67], [0.315, 4.619, 9.925], [8.962, 10.11, 10.109], [6.369, 4.428, 13.206], [0.914, 3.388, 12.078], [3.985, 4.706, 6.264], [9.03, 3.132, 13.025], [0.059, 3.728, 13.428], [5.349, 4.508, 5.338], [6.988, 3.467, 7.172], [8.909, 2.128, 10.526], [4.916, 5.996, 11.63], [10.188, 5.199, 8.577], [9.614, 4.097, 7.538], [3.197, 7.965, 12.15], [8.946, 6.193, 8.861], [3.477, 3.138, 6.502], [2.0, 5.645, 11.782], [4.702, 2.614, 8.584], [3.316, 0.035, 14.651], [7.508, 7.954, 12.283], [4.113, 2.7, 10.119], [4.295, 1.884, 7.199], [8.81, 1.783, 12.096], [2.595, 9.152, 6.154], [4.532, 5.652, 7.514], [8.241, 4.316, 5.206], [0.747, 9.041, 8.072], [2.76, 3.596, 10.183], [1.751, 7.24, 11.66], [8.035, 7.639, 10.798], [0.49, 7.87, 12.444], [8.18, 1.117, 6.167], [0.695, 7.567, 5.795], [9.844, 1.242, 8.177], [0.072, 10.287, 5.974], [0.232, 5.026, 5.325], [1.565, 9.874, 10.568], [2.716, 5.594, 5.739], [6.854, 4.629, 6.02], [5.634, 1.477, 6.387], [7.288, 1.22, 8.578], [5.316, 3.43, 10.973], [9.772, 1.103, 6.525], [0.5, 1.018, 14.1], [5.046, 8.304, 6.967], [3.22, 8.6, 8.696], [7.184, 5.173, 10.64], [7.632, 6.47, 9.764], [6.85, 6.189, 6.53], [1.726, 8.818, 9.348], [0.929, 5.877, 7.753], [10.278, 2.436, 5.727], [4.612, 7.226, 12.664], [7.044, 1.832, 7.082], [5.065, 6.542, 17.148], [2.979, 3.078, 20.782], [6.62, 10.188, 13.874], [1.73, 6.57, 22.368], [5.833, 4.825, 22.792], [7.349, 8.177, 18.416], [1.33, 10.295, 19.141], [0.584, 4.821, 22.794], [1.731, 3.073, 22.368], [2.131, 1.601, 18.525], [8.228, 3.072, 20.782], [7.339, 1.136, 15.025], [8.296, 10.122, 17.237], [9.642, 8.321, 21.264], [6.98, 3.073, 22.369], [9.899, 6.539, 17.312], [0.696, 2.98, 18.78], [0.586, 8.321, 22.788], [4.393, 8.325, 21.264], [5.507, 10.074, 20.978], [4.713, 4.925, 19.214], [3.694, 5.038, 17.528], [9.996, 3.03, 17.226], [0.586, 1.323, 22.791], [8.227, 6.576, 20.782], [10.219, 1.164, 19.21], [9.917, 8.216, 15.224], [3.909, 8.396, 17.082], [3.026, 4.826, 22.74], [6.168, 6.68, 18.854], [0.256, 6.569, 20.978], [1.943, 4.553, 18.304], [3.346, 1.23, 15.654], [0.365, 8.418, 19.162], [6.67, 10.213, 18.494], [10.027, 4.809, 19.179], [0.258, 3.073, 20.978], [2.977, 10.072, 20.78], [5.874, 8.32, 12.359], [9.643, 4.821, 21.265], [2.491, 6.853, 17.455], [4.676, 3.277, 17.256], [8.711, 1.507, 16.477], [10.286, 0.483, 15.438], [8.277, 1.326, 22.74], [1.729, 10.071, 22.365], [8.411, 8.145, 16.389], [0.679, 2.59, 14.408], [7.335, 1.728, 18.11], [9.643, 1.324, 21.264], [5.835, 1.323, 22.794], [6.979, 6.574, 22.367], [5.985, 3.068, 18.745], [3.028, 8.323, 22.739], [0.811, 6.503, 18.633], [3.027, 1.325, 22.733], [4.749, 8.174, 19.161], [8.274, 4.824, 22.737], [4.393, 4.824, 21.265], [7.199, 4.806, 18.502], [8.278, 8.324, 22.74], [8.227, 10.075, 20.783], [8.735, 4.809, 17.181], [5.507, 3.074, 20.98], [2.978, 6.574, 20.782], [5.836, 8.326, 22.791], [5.016, 1.302, 19.183], [0.254, 10.072, 20.978], [7.686, 6.217, 16.127], [4.395, 1.323, 21.262], [6.981, 10.073, 22.369], [5.506, 6.575, 20.977], [6.049, 1.505, 11.04], [5.263, 9.992, 17.191], [7.935, 6.776, 13.27], [10.104, 9.504, 11.526], [9.872, 6.926, 13.793], [1.912, 0.243, 13.649], [3.797, 1.185, 17.49], [6.545, 6.097, 14.519], [2.56, 9.614, 17.826], [7.276, 1.377, 12.477], [3.056, 10.415, 11.77], [7.975, 3.45, 15.88], [10.052, 0.797, 12.698], [1.001, 9.058, 15.554], [7.28, 2.963, 14.102]]}, "structure_after_r2SCAN": {"cell_angstrom": [10.5, 10.5, 28.0], "elements": "Si O Si O Si O Si Si O O O Si O Si O O O Si O O O O Si O Si O O O O Si O O O O O O Si Si Si Si Si O O O O O Si O O O O O O O O O Si O O O Si Si O O O Si O Si O O Si Si O O Hf Hf O O Hf O Hf O O O O Hf Hf O Hf O Hf O O Hf O O O O O Hf O Hf O O O O Hf O O O O Hf O O Hf O O Hf Hf O O Hf O Hf Hf O Hf O O O Hf O O O Hf O O O O O O Hf Hf O Li O O Mg Mg O Mg Mg O O Mg O O Li Mg", "tags": "010100001111110111111101100110010010111010000111100000100001010011010010121221122121122112221112211121211111221211112211122212121221221222121222111111111111111", "positions_angstrom": [[3.743, 9.258, 7.303], [4.375, 10.302, 13.446], [0.996, 9.025, 6.462], [4.064, 1.171, 10.736], [5.669, 6.847, 7.469], [3.729, 0.395, 7.517], [1.188, 6.043, 6.142], [9.689, 3.949, 5.911], [2.916, 8.884, 15.215], [4.637, 6.68, 14.075], [10.392, 5.036, 14.075], [8.756, 0.957, 9.334], [1.409, 7.348, 10.036], [1.497, 4.268, 10.943], [6.398, 7.084, 8.894], [6.781, 8.664, 15.078], [8.088, 9.281, 12.734], [5.935, 4.699, 11.604], [0.302, 4.588, 9.916], [8.918, 10.108, 10.114], [6.299, 4.368, 13.145], [0.831, 3.333, 12.063], [3.985, 4.706, 6.264], [8.947, 3.028, 13.04], [-0.02, 3.626, 13.421], [5.349, 4.508, 5.338], [6.988, 3.467, 7.172], [8.88, 2.125, 10.512], [4.87, 5.933, 11.532], [10.188, 5.199, 8.577], [9.614, 4.097, 7.538], [3.155, 7.907, 12.066], [8.946, 6.193, 8.861], [3.477, 3.138, 6.502], [1.968, 5.584, 11.772], [4.702, 2.614, 8.584], [3.16, -0.139, 14.562], [7.471, 7.865, 12.276], [4.09, 2.642, 10.11], [4.295, 1.884, 7.199], [8.735, 1.708, 12.061], [2.595, 9.152, 6.154], [4.532, 5.652, 7.514], [8.241, 4.316, 5.206], [0.747, 9.041, 8.072], [2.724, 3.511, 10.212], [1.704, 7.173, 11.622], [8.047, 7.582, 10.808], [0.44, 7.781, 12.421], [8.18, 1.117, 6.167], [0.695, 7.567, 5.795], [9.844, 1.242, 8.177], [0.072, 10.287, 5.974], [0.232, 5.026, 5.325], [1.532, 9.818, 10.564], [2.716, 5.594, 5.739], [6.854, 4.629, 6.02], [5.634, 1.477, 6.387], [7.288, 1.22, 8.578], [5.304, 3.359, 10.942], [9.772, 1.103, 6.525], [0.38, 0.917, 14.068], [5.046, 8.304, 6.967], [3.22, 8.6, 8.696], [7.164, 5.132, 10.602], [7.624, 6.441, 9.749], [6.85, 6.189, 6.53], [1.719, 8.779, 9.337], [0.929, 5.877, 7.753], [10.278, 2.436, 5.727], [4.551, 7.149, 12.573], [7.044, 1.832, 7.082], [4.789, 6.348, 17.017], [2.691, 2.893, 20.651], [6.49, 10.07, 13.767], [1.442, 6.385, 22.237], [5.545, 4.64, 22.661], [7.078, 8.02, 18.346], [1.046, 10.103, 19.004], [0.296, 4.636, 22.664], [1.443, 2.888, 22.237], [1.857, 1.409, 18.417], [7.94, 2.887, 20.652], [7.165, 1.003, 14.952], [8.098, 9.959, 17.185], [9.354, 8.136, 21.133], [6.692, 2.888, 22.238], [9.686, 6.344, 17.191], [0.444, 2.803, 18.676], [0.298, 8.136, 22.658], [4.105, 8.14, 21.133], [5.219, 9.889, 20.848], [4.408, 4.748, 19.084], [3.405, 4.854, 17.386], [9.772, 2.88, 17.112], [0.297, 1.138, 22.66], [7.939, 6.391, 20.651], [9.931, 0.994, 19.082], [9.757, 8.098, 15.206], [3.663, 8.197, 16.985], [2.738, 4.641, 22.61], [5.901, 6.49, 18.705], [-0.032, 6.384, 20.848], [1.682, 4.386, 18.246], [3.219, 1.051, 15.569], [0.08, 8.229, 19.045], [6.438, 10.044, 18.409], [9.743, 4.625, 19.065], [-0.03, 2.888, 20.847], [2.689, 9.887, 20.65], [5.832, 8.23, 12.296], [9.355, 4.636, 21.134], [2.225, 6.678, 17.357], [4.41, 3.118, 17.119], [8.49, 1.351, 16.421], [10.121, 0.39, 15.387], [7.989, 1.141, 22.609], [1.441, 9.886, 22.235], [8.22, 8.018, 16.326], [0.63, 2.479, 14.375], [7.068, 1.556, 18.009], [9.355, 1.138, 21.134], [5.547, 1.138, 22.663], [6.691, 6.389, 22.236], [5.691, 2.895, 18.602], [2.739, 8.138, 22.608], [0.561, 6.314, 18.524], [2.739, 1.14, 22.603], [4.45, 7.957, 19.048], [7.986, 4.639, 22.606], [4.105, 4.639, 21.134], [6.918, 4.615, 18.447], [7.99, 8.139, 22.61], [7.939, 9.89, 20.652], [8.471, 4.65, 17.127], [5.218, 2.888, 20.849], [2.69, 6.388, 20.651], [5.548, 8.141, 22.66], [4.739, 1.126, 19.071], [-0.034, 9.887, 20.848], [7.405, 6.104, 16.157], [4.107, 1.138, 21.132], [6.693, 9.888, 22.238], [5.218, 6.39, 20.846], [6.098, 1.41, 10.822], [5.028, 9.776, 17.125], [7.866, 6.685, 13.272], [10.061, 9.432, 11.498], [9.819, 6.817, 13.763], [1.755, 0.098, 13.606], [3.528, 0.927, 17.418], [6.418, 5.972, 14.458], [2.308, 9.448, 17.712], [7.194, 1.293, 12.393], [3.063, 10.329, 11.71], [7.716, 3.319, 15.831], [9.954, 0.718, 12.664], [0.831, 8.97, 15.447], [7.118, 2.839, 14.016]]}, "run_times": ["melt and quench of 2 cells with the learned potential PET-MAD, 64 runs (159 atoms): 2,486 to 4,878 s each on 4 vCPUs (AMD EPYC, Intel Xeon).", "r²SCAN relaxation, 127 runs (159 atoms): 87 to 1,360 s each on 16 vCPUs (AMD EPYC, Intel Xeon).", "HSE06 single point, 4 runs (159 atoms): 569 to 758 s each on 16 vCPUs (Intel Xeon)."]}